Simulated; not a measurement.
{"subject": "A step of wet etching: the Si–N bond of SiF₃–NHSi(OH)₃, attacked in water by HF, with 3 further water molecules", "context": "The cluster is a free molecule that stands for one site of silicon nitride, with no lattice to hold it. The etchant is met in dilute HF. Clusters and etchants are crossed systematically, so this needn't be a workable etch, and one step's rate isn't a film's etch rate.", "cluster_smiles": "O[Si](O)(O)[NH:2][Si:1](F)(F)F", "etchant_smiles": "[FH:3]", "numbered_atoms": "1 is the centre, 2 leaves it, and 3 or an atom like it attacks. Protons on N, O, S and halogens are free to move, so the names are of the starting forms.", "total_charge": 0, "method": {"search": "A learned potential (OrbMol-v2), with a correction for the solvent that we fitted to DFT, searched at random for the complexes, intermediates and saddles, with protons passing directly or by way of the other molecules. It kept only paths on which the named etchant breaks the named bond, though a water may bind the centre too, and which leave the cluster's other bonds whole. So an attack by another of the molecules, on another bond or on a capping group may be faster. Most of that search ran on a quicker network that we taught to copy the potential, which then refined the lowest. All structures are closed shells, so no path by way of radicals, or of the solid's own electrons and holes, was searched.", "structures_and_vibrations": "B3LYP-D4 in PySCF, in a C-PCM continuum of water with SMD's radii (but at least 2 Å for metals), then converged the lowest candidates, followed each saddle downhill to both its ends by relaxations in short steps, and gave the vibrations, by differences of its forces. Its basis is def2-SVP on H to F, and def2-TZVP on heavier atoms without the main groups' f functions, with diffuse functions on N, chalcogens and halogens. Every structure, vibration and energy here is from DFT or beyond. ", "energies": "Final energies are single points by PySCF, in the def2-TZVPD basis with density fitting, in SMD's continuum of water at 25 °C, with SMD18's radii for Br and I and at least 2 Å for each metal. Elements past Kr have def2's scalar-relativistic core potentials, and there is no other relativity, no spin–orbit coupling and no counterpoise correction. The second continuum is C-PCM, with 1.2 times the van der Waals radii (1.32 Å for H, and at least 2.4 Å for metals) and no surface tensions. The values in a vacuum are on the same structures. There most ions with two or more negative charges don't bind their last electrons, which only the basis holds in. CCSD(T) is a composite estimate of its basis limit in a vacuum, with ωB97M-V's solvation energy added: Hartree–Fock in quadruple zeta, MP2's correlation extrapolated from triple and quadruple zeta (both by PySCF), and Psi4's DLPNO-CCSD(T) less its local MP2 in triple zeta, with its normal cut-offs, but for a tight one on pairs and looser ones on triples. The bases are jun-cc-pV(n+d)Z for H, B to F and Al to Cl, cc-pwCVnZ for the d block, and aug-cc-pwCVnZ less its highest diffuse shell for the heavier p block, with core potentials from Cu on. The d block's outer cores and the heavier p block's d shells are correlated, and other cores are frozen. On 14 small reactions of ours, the local approximation was 0.014 eV (0.6% of their mean size) from canonical CCSD(T) on average, and at most 0.04 eV (3%), and bound every complex a little too weakly.", "charges_and_bond_orders": "Charges, Wiberg's bond orders (both in intrinsic atomic orbitals) and frontier levels are ωB97M-V's in SMD. Atoms are numbered by their lines in that point's own structure, and angles are in degrees.", "free_energies": "A free energy adds to each method's energy the zero-point and thermal terms of a rigid rotor and harmonic oscillator, with Grimme's free-rotor entropy for soft modes, at 1 mol/L. Each state is the lowest arrangement that was found for it, with no symmetry number or entropy of conformers, so values are for one bond. Changes of conformer and of hydrogen bonds, the moves of protons away from an intermediate's centre or within the reactants' and products' complexes, and a metal's uptake of water are all taken to be fast.", "barriers_and_rates": "The barrier is the largest rise in free energy along the path, from the separate reactants, their complex, or any intermediate that is reached before that rise's top. B3LYP-D4, with estimated thermal terms, judges which minima off the path are so reached. But where such a minimum seemed deep enough to raise the barrier, and its way in lay within about 30 kJ/mol of that top, ωB97M-V at 25 °C settles it for all methods. Every method's barrier is along the path that is lowest by ωB97M-V, which needn't be its own lowest. Rates are Eyring's, with no tunnelling or recrossing. The continuum is that of pure water at 25 °C at every temperature, which is a rough stand-in for a hot or concentrated bath, and its own entropy is counted in the energy. Bringing molecules together costs a gas's entropy here, so a barrier from the separate reactants probably grows too fast with temperature, by roughly 15 kJ/mol in 100 K, and these rates give no reliable activation energy."}, "known_errors": "These calculations missed their check against measurements, in every method. On 31 measured rates of molecules in water, ωB97M-V's barriers are 13 kJ/mol (17%) off on average, which is over a hundredfold in rate. It orders 49 of 53 clearly different pairs of molecules' rates rightly, but its differences are about as far off as the measured ones are large. Against 19 etch rates of Si, Ge and their compounds, each taken as one site's barrier, it's 27 kJ/mol (30%) off, and orders only 16 of 21 clear pairs rightly, so it doesn't predict selectivities. Its 22 activation energies are 30 kJ/mol (51%) too low on average. No molecule tested an oxidation, fluoride's attack on Si, or any bond of Si or Ge but Si–O, and nothing tested HfO₂, ZrO₂, a low-k film or any III–V compound but AlN. For Si–N bonds, ωB97M-V's barriers are 38 kJ/mol (40%) too low on average against six etch rates of silicon nitride, and they wrongly make it faster than silica in dilute HF. In our own tests, three new searches in place of the one, with an earlier and less thorough way of following them up, moved 102 barriers by 4 kJ/mol (6%) on average, 13 of them by over 10, and by at most 26. Converging and vibrating the structures again in a triple-zeta basis on every atom moved 21 smaller cases' barriers by 1.2 kJ/mol (1.4%) on average, and by at most 4. The forces leave out the grid's response. Adding it, on a finer grid, moved 34 structures' free energies by 0.3 kJ/mol on average (0.4% of a typical barrier), and by at most 3.", "separate_reactants": {"about": "The zero of every level is the cluster alone at 1 mol/L, and the etchant together with its waters at 1 mol/L, each in the continuum.", "cluster": {"centre": "Si6", "centre's_charge": 2.09, "centre's_neighbours": [{"atoms": "Si6–N5", "group": "NH(Si), which leaves", "length_ang": 1.672, "bond_order": 0.84, "charge": -1.24, "hydrogen_bonds_accepted": 0}, {"atoms": "Si6–F7", "group": "F", "length_ang": 1.592, "bond_order": 0.65, "charge": -0.57, "hydrogen_bonds_accepted": 0, "angle_from_the_leaving_atom": 115}, {"atoms": "Si6–F8", "group": "F", "length_ang": 1.592, "bond_order": 0.65, "charge": -0.57, "hydrogen_bonds_accepted": 0, "angle_from_the_leaving_atom": 114}, {"atoms": "Si6–F9", "group": "F", "length_ang": 1.59, "bond_order": 0.66, "charge": -0.57, "hydrogen_bonds_accepted": 0, "angle_from_the_leaving_atom": 110}], "highest_filled_eV": -10.99, "lowest_empty_eV": 0.519}, "etchant_with_its_waters": {"molecules": "HF + 3 H₂O", "highest_filled_eV": -11.694}}, "mechanism": "associative: the centre takes a new group, and the bond breaks afterwards", "lowest_path_found": [{"point": "the reactants' complex", "molecules": "Si₂H₄NO₃F₃ + HF + 3 H₂O", "free_energy_at_25_C_kJ_per_mol": {"ωB97M-V": 19.9, "PBE0-D3(BJ)": 18.9, "r²SCAN-D4": 15.3, "LC-ωPBE-D3(BJ)": 21.5, "ωB97M-V in C-PCM": 23.7}, "energy_without_thermal_terms_by_ωB97M-V_kJ_per_mol": -36.8, "centre": "Si6", "centre's_charge": 2.06, "centre's_neighbours": [{"atoms": "Si6–N5", "group": "NH(Si), which leaves", "length_ang": 1.671, "bond_order": 0.84, "charge": -1.24, "hydrogen_bonds_accepted": 0}, {"atoms": "Si6–F7", "group": "F", "length_ang": 1.6, "bond_order": 0.64, "charge": -0.58, "hydrogen_bonds_accepted": 0, "angle_from_the_leaving_atom": 108}, {"atoms": "Si6–F8", "group": "F", "length_ang": 1.594, "bond_order": 0.65, "charge": -0.57, "hydrogen_bonds_accepted": 0, "angle_from_the_leaving_atom": 118}, {"atoms": "Si6–F9", "group": "F", "length_ang": 1.591, "bond_order": 0.66, "charge": -0.57, "hydrogen_bonds_accepted": 0, "angle_from_the_leaving_atom": 114}]}, {"point": "saddle 1", "what": "Between the two ends of its descents, Si6–F10 forms and H18 moves from F10 to O12.", "unstable_mode_per_cm": "191i", "that_mode_mostly_changes": ["F10–H18", "Si6–F10", "O12–H18"], "free_energy_at_25_C_kJ_per_mol": {"ωB97M-V": 27.7, "PBE0-D3(BJ)": 27.6, "r²SCAN-D4": 20.6, "LC-ωPBE-D3(BJ)": 29.7, "ωB97M-V in C-PCM": 34.5}, "energy_without_thermal_terms_by_ωB97M-V_kJ_per_mol": -34.1, "centre": "Si6", "centre's_charge": 2.04, "centre's_neighbours": [{"atoms": "Si6–N5", "group": "NH(Si), which leaves", "length_ang": 1.683, "bond_order": 0.82, "charge": -1.23, "hydrogen_bonds_accepted": 0}, {"atoms": "Si6–F7", "group": "F", "length_ang": 1.595, "bond_order": 0.65, "charge": -0.57, "hydrogen_bonds_accepted": 0, "angle_from_the_leaving_atom": 118}, {"atoms": "Si6–F8", "group": "F", "length_ang": 1.6, "bond_order": 0.64, "charge": -0.57, "hydrogen_bonds_accepted": 0, "angle_from_the_leaving_atom": 121}, {"atoms": "Si6–F9", "group": "F", "length_ang": 1.62, "bond_order": 0.6, "charge": -0.6, "hydrogen_bonds_accepted": 0, "angle_from_the_leaving_atom": 103}, {"atoms": "Si6–F10", "group": "F", "length_ang": 2.38, "bond_order": 0.16, "charge": -0.62, "hydrogen_bonds_accepted": 1, "angle_from_the_leaving_atom": 80}], "other_changing_bonds": [{"atoms": "F10–H18", "length_ang": 1.177, "bond_order": 0.38}, {"atoms": "O12–H18", "length_ang": 1.175, "bond_order": 0.45}]}, {"point": "intermediate 1", "what": "an adduct", "molecules": "Si₂H₄NO₃F₄⁻ + H₃O⁺ + 2 H₂O", "free_energy_at_25_C_kJ_per_mol": {"ωB97M-V": -6.5, "PBE0-D3(BJ)": -6.2, "r²SCAN-D4": -12.2, "LC-ωPBE-D3(BJ)": -5.0, "ωB97M-V in C-PCM": 5.9}, "energy_without_thermal_terms_by_ωB97M-V_kJ_per_mol": -75.9, "centre": "Si6", "centre's_charge": 2.01, "centre's_neighbours": [{"atoms": "Si6–N5", "group": "NH(Si), which leaves", "length_ang": 1.72, "bond_order": 0.76, "charge": -1.22, "hydrogen_bonds_accepted": 0}, {"atoms": "Si6–F7", "group": "F", "length_ang": 1.687, "bond_order": 0.53, "charge": -0.65, "hydrogen_bonds_accepted": 0, "angle_from_the_leaving_atom": 93}, {"atoms": "Si6–F8", "group": "F", "length_ang": 1.651, "bond_order": 0.57, "charge": -0.58, "hydrogen_bonds_accepted": 1, "angle_from_the_leaving_atom": 123}, {"atoms": "Si6–F9", "group": "F", "length_ang": 1.634, "bond_order": 0.6, "charge": -0.6, "hydrogen_bonds_accepted": 0, "angle_from_the_leaving_atom": 123}, {"atoms": "Si6–F10", "group": "F", "length_ang": 1.737, "bond_order": 0.46, "charge": -0.61, "hydrogen_bonds_accepted": 1, "angle_from_the_leaving_atom": 91}]}, {"point": "saddle 2", "what": "Between the two ends of its descents, H23 moves from O13 to N5.", "unstable_mode_per_cm": "974i", "that_mode_mostly_changes": ["N5–H23", "O13–H23"], "free_energy_at_25_C_kJ_per_mol": {"ωB97M-V": 4.6, "PBE0-D3(BJ)": 2.0, "r²SCAN-D4": -6.1, "LC-ωPBE-D3(BJ)": 3.2, "ωB97M-V in C-PCM": 13.9}, "energy_without_thermal_terms_by_ωB97M-V_kJ_per_mol": -55.4, "centre": "Si6", "centre's_charge": 2.04, "centre's_neighbours": [{"atoms": "Si6–N5", "group": "NH(Si), which leaves", "length_ang": 1.795, "bond_order": 0.62, "charge": -1.11, "hydrogen_bonds_accepted": 1}, {"atoms": "Si6–F7", "group": "F", "length_ang": 1.628, "bond_order": 0.62, "charge": -0.59, "hydrogen_bonds_accepted": 0, "angle_from_the_leaving_atom": 123}, {"atoms": "Si6–F8", "group": "F", "length_ang": 1.693, "bond_order": 0.51, "charge": -0.63, "hydrogen_bonds_accepted": 0, "angle_from_the_leaving_atom": 90}, {"atoms": "Si6–F9", "group": "F", "length_ang": 1.639, "bond_order": 0.6, "charge": -0.59, "hydrogen_bonds_accepted": 1, "angle_from_the_leaving_atom": 118}, {"atoms": "Si6–F10", "group": "F", "length_ang": 1.678, "bond_order": 0.54, "charge": -0.64, "hydrogen_bonds_accepted": 0, "angle_from_the_leaving_atom": 90}], "other_changing_bonds": [{"atoms": "N5–H23", "length_ang": 1.302, "bond_order": 0.42}, {"atoms": "O13–H23", "length_ang": 1.225, "bond_order": 0.41}]}, {"point": "intermediate 2", "what": "an adduct", "molecules": "Si₂H₅NO₃F₄ + 3 H₂O", "free_energy_at_25_C_kJ_per_mol": {"ωB97M-V": -26.1, "PBE0-D3(BJ)": -24.2, "r²SCAN-D4": -30.9, "LC-ωPBE-D3(BJ)": -23.7, "ωB97M-V in C-PCM": -22.0}, "energy_without_thermal_terms_by_ωB97M-V_kJ_per_mol": -96.2, "centre": "Si6", "centre's_charge": 2.07, "centre's_neighbours": [{"atoms": "Si6–N5", "group": "NH₂(Si), which leaves", "length_ang": 1.935, "bond_order": 0.47, "charge": -0.98, "hydrogen_bonds_accepted": 0}, {"atoms": "Si6–F7", "group": "F", "length_ang": 1.623, "bond_order": 0.61, "charge": -0.59, "hydrogen_bonds_accepted": 0, "angle_from_the_leaving_atom": 88}, {"atoms": "Si6–F8", "group": "F", "length_ang": 1.658, "bond_order": 0.58, "charge": -0.62, "hydrogen_bonds_accepted": 0, "angle_from_the_leaving_atom": 179}, {"atoms": "Si6–F9", "group": "F", "length_ang": 1.619, "bond_order": 0.61, "charge": -0.59, "hydrogen_bonds_accepted": 0, "angle_from_the_leaving_atom": 89}, {"atoms": "Si6–F10", "group": "F", "length_ang": 1.627, "bond_order": 0.59, "charge": -0.59, "hydrogen_bonds_accepted": 0, "angle_from_the_leaving_atom": 88}]}, {"point": "saddle 3", "what": "Between the two ends of its descents, Si6–O11 forms.", "unstable_mode_per_cm": "72i", "that_mode_mostly_changes": ["Si6–O11"], "free_energy_at_25_C_kJ_per_mol": {"ωB97M-V": -17.0, "PBE0-D3(BJ)": -12.2, "r²SCAN-D4": -21.9, "LC-ωPBE-D3(BJ)": -13.3, "ωB97M-V in C-PCM": -15.0}, "energy_without_thermal_terms_by_ωB97M-V_kJ_per_mol": -86.2, "centre": "Si6", "centre's_charge": 2.05, "centre's_neighbours": [{"atoms": "Si6–N5", "group": "NH₂(Si), which leaves", "length_ang": 1.951, "bond_order": 0.46, "charge": -0.97, "hydrogen_bonds_accepted": 0}, {"atoms": "Si6–F7", "group": "F", "length_ang": 1.651, "bond_order": 0.58, "charge": -0.61, "hydrogen_bonds_accepted": 0, "angle_from_the_leaving_atom": 174}, {"atoms": "Si6–F8", "group": "F", "length_ang": 1.629, "bond_order": 0.59, "charge": -0.59, "hydrogen_bonds_accepted": 0, "angle_from_the_leaving_atom": 86}, {"atoms": "Si6–F9", "group": "F", "length_ang": 1.628, "bond_order": 0.59, "charge": -0.6, "hydrogen_bonds_accepted": 0, "angle_from_the_leaving_atom": 86}, {"atoms": "Si6–F10", "group": "F", "length_ang": 1.622, "bond_order": 0.6, "charge": -0.6, "hydrogen_bonds_accepted": 0, "angle_from_the_leaving_atom": 90}, {"atoms": "Si6–O11", "group": "OH₂", "length_ang": 2.93, "bond_order": 0.06, "charge": -0.74, "hydrogen_bonds_accepted": 1, "angle_from_the_leaving_atom": 95}]}, {"point": "intermediate 3", "what": "an adduct", "molecules": "Si₂H₇NO₄F₄ + 2 H₂O", "free_energy_at_25_C_kJ_per_mol": {"ωB97M-V": -53.3, "PBE0-D3(BJ)": -42.2, "r²SCAN-D4": -54.2, "LC-ωPBE-D3(BJ)": -51.4, "ωB97M-V in C-PCM": -45.0}, "energy_without_thermal_terms_by_ωB97M-V_kJ_per_mol": -132.8, "centre": "Si6", "centre's_charge": 1.98, "centre's_neighbours": [{"atoms": "Si6–N5", "group": "NH₂(Si), which leaves", "length_ang": 1.984, "bond_order": 0.42, "charge": -0.97, "hydrogen_bonds_accepted": 0}, {"atoms": "Si6–F7", "group": "F", "length_ang": 1.675, "bond_order": 0.53, "charge": -0.64, "hydrogen_bonds_accepted": 0, "angle_from_the_leaving_atom": 87}, {"atoms": "Si6–F8", "group": "F", "length_ang": 1.695, "bond_order": 0.49, "charge": -0.62, "hydrogen_bonds_accepted": 0, "angle_from_the_leaving_atom": 88}, {"atoms": "Si6–F9", "group": "F", "length_ang": 1.674, "bond_order": 0.54, "charge": -0.63, "hydrogen_bonds_accepted": 0, "angle_from_the_leaving_atom": 88}, {"atoms": "Si6–F10", "group": "F", "length_ang": 1.668, "bond_order": 0.55, "charge": -0.63, "hydrogen_bonds_accepted": 0, "angle_from_the_leaving_atom": 178}, {"atoms": "Si6–O12", "group": "OH₂", "length_ang": 1.866, "bond_order": 0.42, "charge": -0.71, "hydrogen_bonds_accepted": 0, "angle_from_the_leaving_atom": 88}]}, {"point": "saddle 4", "what": "Between the two ends of its descents, Si6–N5 breaks.", "unstable_mode_per_cm": "37i", "that_mode_mostly_changes": ["N5–Si6"], "free_energy_at_25_C_kJ_per_mol": {"ωB97M-V": -17.7, "PBE0-D3(BJ)": -14.1, "r²SCAN-D4": -25.1, "LC-ωPBE-D3(BJ)": -15.2, "ωB97M-V in C-PCM": -12.1}, "energy_without_thermal_terms_by_ωB97M-V_kJ_per_mol": -85.4, "centre": "Si6", "centre's_charge": 2.08, "centre's_neighbours": [{"atoms": "Si6–N5", "group": "NH₂(Si), which leaves", "length_ang": 3.362, "bond_order": 0, "charge": -1.05, "hydrogen_bonds_accepted": 0}, {"atoms": "Si6–F7", "group": "F", "length_ang": 1.669, "bond_order": 0.54, "charge": -0.63, "hydrogen_bonds_accepted": 0, "angle_from_the_leaving_atom": 86}, {"atoms": "Si6–F8", "group": "F", "length_ang": 1.666, "bond_order": 0.54, "charge": -0.63, "hydrogen_bonds_accepted": 0, "angle_from_the_leaving_atom": 86}, {"atoms": "Si6–F9", "group": "F", "length_ang": 1.623, "bond_order": 0.61, "charge": -0.6, "hydrogen_bonds_accepted": 0, "angle_from_the_leaving_atom": 176}, {"atoms": "Si6–F10", "group": "F", "length_ang": 1.633, "bond_order": 0.6, "charge": -0.6, "hydrogen_bonds_accepted": 0, "angle_from_the_leaving_atom": 64}, {"atoms": "Si6–O12", "group": "OH₂", "length_ang": 1.726, "bond_order": 0.56, "charge": -0.73, "hydrogen_bonds_accepted": 0, "angle_from_the_leaving_atom": 72}]}, {"point": "the products' complex", "molecules": "SiHOF₄⁻ + SiH₆NO₃⁺ + 2 H₂O", "free_energy_at_25_C_kJ_per_mol": {"ωB97M-V": -69.3, "PBE0-D3(BJ)": -67.1, "r²SCAN-D4": -77.2, "LC-ωPBE-D3(BJ)": -68.3, "ωB97M-V in C-PCM": -67.0}, "energy_without_thermal_terms_by_ωB97M-V_kJ_per_mol": -140.6, "centre": "Si6", "centre's_charge": 2.06, "centre's_neighbours": [{"atoms": "Si6–N5", "group": "NH₃(Si), which leaves", "length_ang": 4.121, "bond_order": 0, "charge": -0.81, "hydrogen_bonds_accepted": 0}, {"atoms": "Si6–F7", "group": "F", "length_ang": 1.682, "bond_order": 0.54, "charge": -0.64, "hydrogen_bonds_accepted": 0}, {"atoms": "Si6–F8", "group": "F", "length_ang": 1.63, "bond_order": 0.6, "charge": -0.6, "hydrogen_bonds_accepted": 0}, {"atoms": "Si6–F9", "group": "F", "length_ang": 1.631, "bond_order": 0.6, "charge": -0.6, "hydrogen_bonds_accepted": 0}, {"atoms": "Si6–F10", "group": "F", "length_ang": 1.703, "bond_order": 0.49, "charge": -0.62, "hydrogen_bonds_accepted": 1}, {"atoms": "Si6–O12", "group": "OH", "length_ang": 1.679, "bond_order": 0.66, "charge": -0.86, "hydrogen_bonds_accepted": 2}], "imaginary_modes_counted_as_real_per_cm": ["56i"]}], "barrier": {"at_25_C_kJ_per_mol": {"ωB97M-V": 35.6, "PBE0-D3(BJ)": 28.1, "r²SCAN-D4": 29.2, "LC-ωPBE-D3(BJ)": 36.2, "ωB97M-V in C-PCM": 34.5}, "range_over_the_methods_kJ_per_mol": 8.1, "that_range_as_percent_of_ωB97M-V's_barrier": 23, "by_ωB97M-V_it_runs": "from intermediate 3 to saddle 4", "its_parts_by_ωB97M-V_kJ_per_mol": {"energy_in_a_vacuum": -5.7, "the_continuum": 53.0, "zero_point_energy": -10.3, "thermal_enthalpy": -0.5, "minus_T_times_entropy": -0.8}, "the_same_rise_by_the_structures'_B3LYP-D4_kJ_per_mol": 29.2}, "rates": [{"celsius": 25, "barrier_by_ωB97M-V_kJ_per_mol": 35.6, "log10_of_the_rate_per_second_with_1_mol_per_L_of_etchant": {"ωB97M-V": 6.5, "PBE0-D3(BJ)": 7.9, "r²SCAN-D4": 7.7, "LC-ωPBE-D3(BJ)": 6.5, "ωB97M-V in C-PCM": 6.7}}, {"celsius": 80, "barrier_by_ωB97M-V_kJ_per_mol": 38.7, "log10_of_the_rate_per_second_with_1_mol_per_L_of_etchant": {"ωB97M-V": 7.1, "PBE0-D3(BJ)": 7.2, "r²SCAN-D4": 8.2, "LC-ωPBE-D3(BJ)": 6.9, "ωB97M-V in C-PCM": 6.1}}], "other_minima": [{"point": "intermediate 4", "what": "an adduct", "molecules": "Si₂H₆NO₄F₄⁻ + H₃O⁺ + H₂O", "free_energy_at_25_C_kJ_per_mol": {"ωB97M-V": -33.2, "PBE0-D3(BJ)": -28.5, "r²SCAN-D4": -42.9, "LC-ωPBE-D3(BJ)": -34.4, "ωB97M-V in C-PCM": -20.1}, "energy_without_thermal_terms_by_ωB97M-V_kJ_per_mol": -111.4, "centre": "Si6", "centre's_charge": 1.97, "centre's_neighbours": [{"atoms": "Si6–N5", "group": "NH₂(Si), which leaves", "length_ang": 2.005, "bond_order": 0.4, "charge": -0.97, "hydrogen_bonds_accepted": 0}, {"atoms": "Si6–F7", "group": "F", "length_ang": 1.721, "bond_order": 0.46, "charge": -0.6, "hydrogen_bonds_accepted": 1, "angle_from_the_leaving_atom": 87}, {"atoms": "Si6–F8", "group": "F", "length_ang": 1.682, "bond_order": 0.53, "charge": -0.64, "hydrogen_bonds_accepted": 0, "angle_from_the_leaving_atom": 87}, {"atoms": "Si6–F9", "group": "F", "length_ang": 1.684, "bond_order": 0.52, "charge": -0.64, "hydrogen_bonds_accepted": 0, "angle_from_the_leaving_atom": 88}, {"atoms": "Si6–F10", "group": "F", "length_ang": 1.675, "bond_order": 0.54, "charge": -0.63, "hydrogen_bonds_accepted": 0, "angle_from_the_leaving_atom": 179}, {"atoms": "Si6–O11", "group": "OH", "length_ang": 1.799, "bond_order": 0.49, "charge": -0.8, "hydrogen_bonds_accepted": 2, "angle_from_the_leaving_atom": 88}]}], "net_reaction": {"about": "That bond's reaction with the neutral reagent, between separate molecules in the continuum with no explicit water, each at 1 mol/L but for water, which is pure. Against eight measured equilibria, ωB97M-V's net reactions are 28 kJ/mol (109%) too favourable for the four in which HF replaces a borate's OH, and 6 (47%) off on average for the rest. Against the NBS tables (Wagman et al., J. Phys. Chem. Ref. Data 11, Suppl. 2, 1982), ωB97M-V in SMD hydrates a lone HF 14 kJ/mol (43%) too weakly, and a water 4 kJ/mol (16%) too strongly, which by itself makes the side with HF too high.", "smiles": "F + O[Si](O)(O)N[Si](F)(F)F >> F[Si](F)(F)F + N[Si](O)(O)O", "free_energy_at_25_C_kJ_per_mol": {"ωB97M-V": -43.1, "PBE0-D3(BJ)": -40.6, "r²SCAN-D4": -48.9, "LC-ωPBE-D3(BJ)": -37.7, "CCSD(T)": -46.7, "ωB97M-V in C-PCM": -44.3}, "energy_without_thermal_terms_by_ωB97M-V_kJ_per_mol": -34.6}, "other_saddles_or_held_points": {"about": "These are the structures' own B3LYP-D4 energies, with no thermal terms, above the reactants' complex. None is on the paths above.", "list": [{"between": ["intermediate 4", "intermediate 3"], "is_a_saddle": true, "energy_kJ_per_mol": -54.4, "changing_bonds_ang": ["O–H 1.28", "O–H 1.14"]}, {"between": ["the products' complex", "intermediate 4"], "is_a_saddle": true, "energy_kJ_per_mol": -33.4, "changing_bonds_ang": ["N–Si 3.13"]}, {"between": ["intermediate 4", "an adduct"], "is_a_saddle": true, "energy_kJ_per_mol": -6.6, "changing_bonds_ang": ["Si–F 2.48", "F–H 1.15", "O–H 1.20"]}, {"between": ["the reactants' complex", "an adduct"], "is_a_saddle": true, "energy_kJ_per_mol": 15.5, "changing_bonds_ang": ["Si–O 2.35", "F–H 1.09", "O–H 1.26"]}, {"between": ["an adduct", "an adduct"], "is_a_saddle": true, "energy_kJ_per_mol": 21.9, "changing_bonds_ang": ["N–H 1.45", "F–H 1.08", "O–H 1.12", "O–H 1.29"]}]}, "starts_in_the_search": 9903, "series": ["SiF₃ bound to N, in which what changes is the group that leaves", "MF₃–NHM(OH)₃, in which what changes is the element M", "SiF₃–NHSi(OH)₃ with each etchant"], "structures_ang": {"the separate cluster": ["O -2.214 -0.856 0.028", "Si -0.691 -0.526 0.511", "O -0.773 -0.375 2.138", "O 0.440 -1.610 0.039", "N -0.177 0.887 -0.328", "Si 1.222 1.124 -1.213", "F 1.352 0.213 -2.513", "F 2.561 0.841 -0.400", "F 1.304 2.630 -1.719", "H -2.801 -1.369 0.605", "H 0.039 -0.198 2.639", "H 0.555 -2.449 0.509", "H -0.816 1.686 -0.296"], "the reactants' complex": ["O -2.488 -0.207 0.340", "Si -1.385 0.258 1.442", "O -1.081 1.861 1.506", "O -1.990 -0.042 2.934", "N 0.088 -0.598 1.109", "Si 1.613 -0.403 1.764", "F 1.450 0.173 3.247", "F 2.601 0.646 1.083", "F 2.441 -1.753 1.917", "F 0.432 2.671 -0.544", "O 2.147 -1.212 -1.001", "O 0.674 0.836 -2.031", "O -1.816 -0.269 -2.294", "H -2.260 -0.231 -0.622", "H -0.536 2.236 0.775", "H -2.257 -0.948 3.148", "H 0.040 -1.242 0.318", "H 0.553 1.839 -1.198", "H 1.886 -2.074 -1.362", "H 3.099 -1.150 -1.175", "H 1.235 0.108 -1.657", "H -0.220 0.436 -2.172", "H -2.422 0.231 -2.865", "H -1.803 -1.167 -2.664"], "saddle 1": ["O -2.166 -0.969 -0.173", "Si -0.932 -1.320 0.865", "O -1.458 -2.182 2.152", "O 0.208 -2.294 0.230", "N -0.314 0.246 1.224", "Si 1.116 0.715 1.979", "F 1.065 1.968 2.965", "F 2.515 0.693 1.203", "F 1.391 -0.494 3.020", "F 0.864 2.509 0.434", "O 1.814 -0.938 -1.534", "O 0.722 1.548 -1.708", "O -1.825 1.003 -2.104", "H -2.762 -1.679 -0.458", "H -2.164 -1.809 2.701", "H 0.806 -1.886 -0.442", "H -0.789 1.000 0.727", "H 0.805 2.043 -0.644", "H 1.926 -1.363 -2.400", "H 2.710 -0.885 -1.162", "H 1.157 0.654 -1.671", "H -0.255 1.369 -1.882", "H -2.400 1.755 -1.891", "H -2.036 0.317 -1.431"], "intermediate 1": ["O -1.073 2.270 -1.252", "Si -0.005 1.113 -1.705", "O -0.771 -0.346 -1.917", "O 0.544 1.490 -3.201", "N 1.261 0.897 -0.587", "Si 1.382 1.045 1.123", "F 3.033 0.699 1.110", "F 1.138 -0.226 2.148", "F 1.669 2.466 1.878", "F -0.317 1.380 1.250", "O 0.959 -2.814 1.094", "O -1.231 -2.075 -0.014", "O -2.188 -0.523 1.764", "H -1.234 2.324 -0.294", "H -1.484 -0.403 -2.574", "H 0.953 2.357 -3.342", "H 2.143 0.631 -1.026", "H -1.581 0.242 1.662", "H 1.229 -1.992 1.548", "H 1.678 -3.013 0.474", "H -1.020 -1.448 -0.778", "H -0.340 -2.404 0.378", "H -3.072 -0.186 1.549", "H -1.674 -1.485 0.712"], "saddle 2": ["O 2.049 0.231 -1.618", "Si 1.670 0.452 -0.054", "O 1.645 -1.015 0.662", "O 2.694 1.528 0.614", "N 0.063 1.187 0.055", "Si -0.708 1.691 1.596", "F -0.062 2.813 2.583", "F 0.146 0.488 2.426", "F -2.109 0.958 2.025", "F -1.571 2.881 0.787", "O -2.280 -1.837 1.091", "O 0.301 -1.546 -2.782", "O -1.487 -0.480 -1.044", "H 1.513 -0.427 -2.125", "H 1.257 -1.042 1.552", "H 3.645 1.342 0.639", "H -0.015 1.954 -0.624", "H -2.307 -1.076 1.697", "H -1.598 -2.422 1.459", "H -0.945 -0.989 -1.703", "H 0.534 -2.484 -2.691", "H 0.090 -1.425 -3.722", "H -0.742 0.327 -0.501", "H -1.783 -1.110 -0.322"], "intermediate 2": ["O -2.263 -1.271 -1.873", "Si -1.316 -0.255 -1.028", "O -2.335 0.784 -0.335", "O -0.171 0.378 -1.981", "N -0.459 -1.175 0.273", "Si 0.918 -2.469 -0.142", "F 0.736 -3.046 1.365", "F 2.086 -3.593 -0.490", "F 1.941 -1.240 -0.396", "F -0.025 -3.018 -1.349", "O 1.734 1.903 -0.814", "O -1.517 2.430 1.565", "O 0.830 1.060 1.663", "H -1.848 -2.020 -2.327", "H -2.047 1.424 0.381", "H 0.543 0.951 -1.597", "H -0.024 -0.484 0.920", "H -1.170 -1.649 0.846", "H 2.638 1.680 -1.090", "H 1.647 2.856 -0.978", "H -2.043 2.341 2.375", "H -0.647 2.006 1.769", "H 1.306 1.400 0.871", "H 1.486 1.007 2.373"], "saddle 3": ["O -0.799 -1.422 -1.419", "Si -1.782 -0.229 -0.968", "O -3.243 -0.594 -1.590", "O -1.363 1.274 -1.365", "N -1.946 -0.268 0.840", "Si -0.448 -0.572 2.051", "F 0.906 -0.874 2.946", "F 0.255 0.710 1.333", "F -0.694 -2.161 1.793", "F -1.354 -0.076 3.302", "O 1.395 -1.506 -0.026", "O 3.078 0.601 -0.503", "O 1.078 2.234 -1.522", "H 0.092 -1.515 -0.967", "H -3.926 0.091 -1.653", "H -0.415 1.607 -1.379", "H -2.664 -0.962 1.086", "H 1.871 -2.335 0.131", "H 3.480 0.946 0.311", "H 2.076 -0.816 -0.208", "H 3.820 0.476 -1.117", "H 1.798 1.678 -1.143", "H -2.354 0.633 1.123", "H 1.141 3.081 -1.054"], "intermediate 3": ["O 1.744 -0.571 1.005", "Si 1.068 -1.620 -0.017", "O 0.288 -2.904 0.618", "O 2.320 -2.189 -0.891", "N -0.069 -0.744 -1.088", "Si -1.813 -0.108 -0.390", "F -2.027 0.648 -1.869", "F -1.396 -0.773 1.113", "F -2.487 -1.549 -0.913", "F -3.251 0.478 0.220", "O 0.908 2.129 -1.544", "O -0.955 1.452 0.171", "O 0.352 1.245 2.484", "H 1.228 0.039 1.585", "H -0.549 -2.708 1.070", "H 2.194 -2.961 -1.462", "H -0.312 -1.345 -1.885", "H -0.268 1.832 -0.456", "H 0.687 2.785 -2.224", "H 1.738 2.438 -1.148", "H 0.421 0.057 -1.512", "H -0.543 1.433 1.080", "H 0.862 2.011 2.795", "H -0.141 0.925 3.257"], "saddle 4": ["O 0.852 -2.296 -0.308", "Si -0.377 -1.734 -1.226", "O -1.824 -1.604 -0.432", "O -0.665 -2.898 -2.356", "N -0.023 -0.162 -1.743", "Si 0.589 2.572 0.115", "F 2.166 2.031 0.192", "F -1.045 2.880 0.010", "F 0.911 3.952 0.906", "F 0.735 2.768 -1.500", "O -2.077 0.289 1.485", "O 0.184 1.277 1.181", "O 1.812 -0.672 1.713", "H 1.220 -1.721 0.401", "H -2.352 -2.406 -0.296", "H 0.076 -3.204 -2.900", "H -0.711 0.395 -2.245", "H -2.797 0.904 1.271", "H -0.804 0.914 1.312", "H 2.757 -0.456 1.651", "H 0.922 0.082 -2.030", "H 1.690 -1.059 2.596", "H 0.862 0.562 1.418", "H -2.101 -0.412 0.784"], "the products' complex": ["O 0.206 1.508 -0.754", "Si 1.260 0.416 -0.200", "O 2.734 1.044 -0.231", "O 1.150 -1.061 -0.831", "N 0.826 0.205 1.577", "Si -3.169 0.546 0.628", "F -4.459 1.487 0.099", "F -4.184 -0.686 0.959", "F -2.857 1.609 1.824", "F -1.866 -0.411 1.161", "O -1.192 -1.654 -1.897", "O -2.394 0.675 -0.856", "O 4.935 -0.400 -0.110", "H -0.746 1.254 -0.849", "H 3.558 0.475 -0.187", "H 0.280 -1.361 -1.234", "H 1.377 -0.528 2.043", "H -0.174 -0.061 1.666", "H -1.727 -0.892 -1.584", "H -1.615 -2.436 -1.509", "H -2.882 1.183 -1.524", "H 0.957 1.066 2.124", "H 4.902 -1.061 0.601", "H 5.081 -0.917 -0.919"], "intermediate 4": ["O 1.032 -1.359 -1.242", "Si 1.973 -0.042 -1.086", "O 2.870 0.071 0.267", "O 3.097 0.009 -2.263", "N 0.858 1.352 -1.162", "Si -0.673 1.435 0.131", "F 0.268 0.440 1.173", "F 0.054 2.809 0.774", "F -1.505 2.337 -1.022", "F -1.927 1.489 1.238", "O -1.292 -0.085 -0.605", "O -2.351 -1.781 0.818", "O -0.642 -1.630 2.695", "H 0.084 -1.177 -1.040", "H 2.367 0.170 1.092", "H 2.848 -0.214 -3.173", "H 1.379 2.229 -1.040", "H -1.927 -1.004 0.171", "H -1.846 0.074 -1.385", "H -3.222 -1.481 1.133", "H -0.012 -2.368 2.712", "H 0.449 1.422 -2.101", "H -1.718 -1.814 1.635", "H -0.162 -0.882 2.279"]}, "run_times": ["search by a learned potential (OrbMol-v2) plus a model of solvation (24 atoms): 568 s on 32 vCPUs (Intel Xeon).", "convergence of saddles, with the descents to their ends, by B3LYP-D4 in C-PCM water, in PySCF, 10 runs (24 atoms): 302 to 876 s each on 8 vCPUs (AMD EPYC, Intel Xeon).", "relaxation of the lowest candidates by B3LYP-D4 in C-PCM water, in PySCF, 6 runs (24 atoms): 335 to 559 s each on 8 vCPUs (AMD EPYC).", "vibrations by B3LYP-D4 in C-PCM water, in PySCF, 11 runs (13 to 24 atoms): 171 to 1,454 s each on 16 vCPUs (AMD EPYC, Intel Xeon).", "def2-TZVPD single points in PySCF, in four functionals in SMD water, and in ωB97M-V also in C-PCM and a vacuum, 16 runs (2 to 24 atoms): 11 to 1,664 s each on 4 vCPUs (AMD EPYC, Intel Xeon).", "search by a learned potential (OrbMol-v2) plus a model of solvation, 2 runs (11 to 13 atoms): 114 to 238 s each on 16 vCPUs (AMD EPYC).", "relaxation of the lowest candidates by B3LYP-D4 in C-PCM water, in PySCF, 5 runs (2 to 13 atoms): 12 to 199 s each on 4 vCPUs (AMD EPYC, Intel Xeon).", "vibrations by B3LYP-D4 in C-PCM water, in PySCF, 4 runs (2 to 11 atoms): 7 to 113 s each on 4 vCPUs (AMD EPYC).", "search by a learned potential (OrbMol-v2) plus a model of solvation, 3 runs (2 to 10 atoms): 11 to 237 s each on 4 vCPUs (AMD EPYC, Intel Xeon)."]}